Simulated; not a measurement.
{"formula": "HgTcO4F", "space_group": "C2/m", "property": "effective masses", "method": {"name": "r²SCAN+rVV10 without spin–orbit coupling or phonons, as the bare bands' conductivity masses, averaged over each edge's carriers at 300 K", "program": "The DFT code and BoltzTraP2 26.3.1", "known_error": "In our tests against HSE06 with spin–orbit coupling, r²SCAN's mean masses were 8% off for the electrons of 12 semiconductors and 13% off for the holes of nine, which were mostly too light."}, "notes": ["The layers lie in the ab plane.", "A carrier's mass is the harmonic mean over directions.", "The distance to the next band is the least at one k-point, among the states within 0.1 eV of the edge.", "Spin–orbit coupling on its heavy atoms can change the masses markedly.", "Coordinates of k are in the reciprocal axes of the conventional cell.", "The remaining notes are on the crystal's structure and ground state.", "The gap in r²SCAN+rVV10 is typically 20 to 30% too narrow, by our tests."], "values": {"electron_mass_mₑ": 1.7, "electron_masses_by_direction_mₑ": {"normal to the bc plane": 0.84, "along c": 3.6, "along b": 4.1}, "electron_mass_within_layers_mₑ": 1.5, "electron_density_of_states_mass_mₑ": 2.3, "effective_density_of_conduction_states_at_300_K_per_cm3": 8.6e+19, "conduction_bottom_at": "zone-boundary point k = (1, 0, −0.5)", "distance_to_the_next_conduction_band_eV": 0.15, "hole_mass_mₑ": 2.7, "hole_masses_by_direction_mₑ": {"at 18° from the normal to the bc plane": 1.3, "along b": 4.7, "at 18° from c": 7.9}, "hole_mass_within_layers_mₑ": 2.8, "hole_density_of_states_mass_mₑ": 3.2, "effective_density_of_valence_states_at_300_K_per_cm3": 1.5e+20, "valence_top_at": "zone-boundary point k = (0, 0, 0.5)", "distance_to_the_next_valence_band_eV": 0.27}, "structure": {"cell": {"a": 9.166, "b": 7.566, "c": 7.635, "beta": 112.16}, "sites": [["Hg", "4i", 0.2014, 0, 0.1358], ["Tc", "4i", 0.3642, 0, 0.7308], ["O", "4i", 0.3345, 0, 0.4982], ["O", "4i", 0.4319, 0, 0.1353], ["O", "8j", 0.2217, 0.3167, 0.2201], ["F", "4i", 0.0131, 0, 0.8264]], "relaxed_in": "r²SCAN+rVV10", "starting_structure": "a calculated one from the Alexandria database"}, "ground_state": {"method": "r²SCAN+rVV10", "program": "dft", "energy_above_hull_meV_per_atom": 48, "magnetic_order": "none"}, "run_times": {"this_property": ["r²SCAN+rVV10 single point with band energies, 5 runs (14 atoms, 45 k-points): from 8 s (bands at 70 k-points) to 33 s (bands at 320 k-points) on 16 vCPUs (Intel Xeon), summing to 86 s.", "BoltzTraP2, band interpolation and Boltzmann transport (14 atoms, 5 bands, 444 irreducible k-points): 8 s on 4 vCPUs (AMD EPYC).", "Together these used 23 vCPU-minutes."]}}